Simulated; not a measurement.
{"formula": "BiScTeO6", "space_group": "P-31c", "property": "refractive index and optical absorption", "method": {"name": "r²SCAN by independent particles, moved to HSE06's gap, without excitons, local fields, phonons or spin–orbit coupling", "program": "dft", "known_error": "In our tests on 54 crystals with direct gaps over 1.2 eV, it missed the refractive index measured below the gap by 3% on average, while Abbe numbers were about a quarter too high, and absorption near the edge was often only half the measured."}, "notes": ["If p, d or f levels of Bi and Te form a band edge, spin–orbit coupling mixes them, which can brighten a weak or forbidden transition, though not one that parity forbids, and can shrink the spread between polarisations.", "The onsets share the error of HSE06's gap. In our tests on 56 compounds of Tl, Pb or Bi, HSE06 without spin–orbit coupling missed the measured gap by 0.5 eV on average, and was usually too wide.", "The remaining notes are on the crystal's structure and ground state.", "With spin–orbit coupling a gap in r²SCAN is usually too narrow, so it needn't be nearer the real one than the gap without."], "caution": "Some of these results are doubtful; see the notes after them.", "values": {"refractive_index_at_long_wavelengths": 2.1, "electronic_permittivity": 4.42, "refractive_index_at_589_nm": 2.16, "refractive_index_at_589_nm_by_polarisation": {"across c": 2.18, "along c": 2.14}, "birefringence_at_long_wavelengths": 0.044, "birefringence_at_589_nm": 0.042, "abbe_number": 24, "onset_of_direct_absorption_at_1_per_μm_eV": 3.69, "onset_above_band_gap_eV": 0.22, "onset_of_direct_absorption_at_10_per_μm_eV": 4.3, "direct_absorption_at_589_nm_per_μm": 0, "efficiency_of_an_ideal_solar_cell_0.5_μm_thick_by_direct_absorption_percent": 0.8}, "structure": {"cell": {"a": 5.357, "c": 9.79}, "sites": [["Bi", "2b", 0, 0, 0], ["Sc", "2c", "1/3", "2/3", 0.25], ["Te", "2d", "2/3", "1/3", 0.25], ["O", "12i", 0.0244, 0.3778, 0.6401]], "relaxed_in": "r²SCAN", "starting_structure": "a calculated one from the Alexandria database"}, "ground_state": {"method": "r²SCAN", "program": "dft", "energy_above_hull_meV_per_atom": 24, "magnetic_order": "none"}, "notes_on_the_results": {"notes": ["Every transition is moved up by 0.84 eV, which makes the least direct gap 3.47 eV, as in HSE06. That is also its band gap.", "The transition across r²SCAN's least direct gap, at Γ, is weak: its Kane energy 2|p|²/m is 0.94 eV, as a mean over polarisations (0.00 across c and 2.8 along c). The first transition at that point whose mean Kane energy is 1 eV or more lies 1.93 eV higher.", "Some polarisation reaches 1 per μm at 3.50 eV, and at 4.18 eV all of them do, a spread of 0.68 eV. By axis, it is first reached at 4.18 eV across c and 3.50 eV along c.", "Up to 10 eV, the mean ε₂, smoothed, has peaks of 2.0 at 4.7 eV, 7.6 at 6.1 eV and 5.9 at 7.7 eV.", "Spin–orbit coupling, which is left out, narrows the least direct gap by 0.37 eV, and may move the onsets by as much. A solar cell's efficiency could be far from this one.", "The remaining notes are on the crystal's structure and ground state.", "Without spin–orbit coupling, a wide gap in r²SCAN of an oxide of Bi is typically within about 10% of the measured edge of absorption."]}, "run_times": {"this_property": ["HSE06 single point with band energies (18 atoms, 48 k-points, bands at 2 k-points): 32 s on 16 vCPUs (AMD EPYC).", "r²SCAN single point with independent-particle optics, 2 runs (18 atoms, 75 k-points): 13 s (1 k-point for the optics, 39 empty bands) and 3.9 min (63 empty bands) on 4 vCPUs (AMD EPYC).", "Together these used 25 vCPU-minutes."]}}